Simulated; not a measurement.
{"material": "amorphous Si₄₄La₂₄Ti₁₇Te₁₅ oxide", "family": "optical oxide films and glasses", "design": {"base": "Si", "second": "La", "second_percent": 24, "third": "Ti", "third_percent": 17, "fourth": "Te", "fourth_percent": 15}, "nominal_atomic_percent": {"La": 8.33, "O": 65.28, "Si": 15.28, "Te": 5.21, "Ti": 5.9}, "method": "One cell of this glass, which learned potentials quenched from the melt and DFT then relaxed. One cell's values scatter about the glass's. Springs kept the hot anions from pairing. So fast a quench leaves more disorder than a real glass has, and the composition may really crystallise or unmix. VASP then calculated the cells in r²SCAN+rVV10 at one k-point, without spin. A cell counts as relaxed if no force is over 0.15 eV/Å. A learned potential proposes how the ions follow a strain or a field, and directions in which it slides are pinned. That can leave one cell's modulus a fifth too high. The moduli are Voigt's averages, an upper bound. Neighbours are counted within 1.32 times the cation's usual distance to its three nearest anions, and their means are over the cations. The mean bond length averages each kind of bond's median. The formation energy is from the elements' crystals and molecules, whose runs had their own cutoff and k-meshes, with no correction. The electrons' responses are plain r²SCAN's. The spectrum is of independent electrons on a finer mesh, with the empty bands raised by HSE06's shift. Tauc's line is fitted where α is 30,000 to 200,000 per cm, and no gap is given where it ends well below the cells' lowest transitions. The index is at 633 nm, from ε∞ in a finite field, with that spectrum's dispersion.", "check_against_measurements": {"summary": "Against measurements on dense films and bulk glasses of oxides and oxynitrides, this method's mean error, and its root-mean-square error in a change, were: density 1% low and 5% (45 cases); Young's modulus 18% low and 21% (29 cases); index 1% high and 3% (34 cases); dielectric constant κ 3% low and 37% (76 cases); Tauc gap 13% low and 23% (31 cases, and 1 with no value). Over amorphous materials of all sorts, they were 1% high and 2% for 50 bond lengths, and 1% high and 13% for 53 coordination numbers. No formation energy or thermal conductivity was compared.", "properties": {"density": {"bar": "met", "least_change_taken_as_resolved": "12%"}, "Young's modulus": {"bar": "missed, with an error in a change of 21% (23% among films), against a bar of 11% and 64% for predicting no change", "least_change_taken_as_resolved": "26%"}, "refractive index": {"bar": "missed, with an error in a change of 4.1% among films, against a bar of 3.5% and 19% for predicting no change", "least_change_taken_as_resolved": "7%"}, "dielectric constant κ": {"bar": "missed, with an error in a change of 37% (45% among films), against a bar of 15% and 90% for predicting no change", "least_change_taken_as_resolved": "57%"}, "Tauc gap": {"bar": "missed, with an error in a change of 23%, against a bar of 9% and 39% for predicting no change", "least_change_taken_as_resolved": "26%"}, "mean bond length": {"bar": "missed, with an error in a change of 2.7% among films, against a bar of 2% and 22% for predicting no change", "least_change_taken_as_resolved": "4%"}, "mean coordination number": {"bar": "missed, with an error in a change of 13% (15% among films), against a bar of 10% and 69% for predicting no change", "least_change_taken_as_resolved": "17%"}}}, "atoms_in_the_cell": {"La": 8, "O": 64, "Si": 15, "Te": 6, "Ti": 5}, "density_g_per_cm3": 4.282, "youngs_modulus_gpa": 68.951, "mean_coordination": 5.0, "mean_bond_length_angstrom": 2.026, "formation_energy_ev_per_atom": -2.879, "bulk_modulus_gpa": 45.491, "shear_modulus_gpa": 27.638, "failures": [], "structure_from_the_learned_potential": {"cubic_cell_side_angstrom": 11.09, "positions_angstrom": {"La": [[6.146, 4.082, 9.376], [3.08, 2.039, 1.326], [2.072, 1.782, 5.62], [9.806, 3.83, 7.627], [5.065, 9.772, 5.933], [1.77, 5.558, 10.638], [8.801, 0.596, 5.311], [10.221, 7.993, 3.166]], "O": [[0.555, 6.577, 4.207], [0.657, 7.401, 9.221], [8.957, 2.944, 5.421], [9.036, 0.467, 10.342], [4.848, 1.875, 2.678], [2.596, 6.365, 8.081], [0.576, 9.412, 1.056], [8.121, 5.314, 8.328], [2.52, 3.425, 9.917], [1.206, 8.299, 6.656], [1.044, 9.298, 3.983], [11.081, 4.113, 5.128], [2.335, 4.898, 5.266], [4.054, 7.999, 9.493], [11.018, 0.978, 4.437], [7.462, 11.054, 1.312], [9.22, 7.32, 9.757], [7.297, 7.783, 7.928], [4.256, 7.998, 6.906], [8.134, 7.135, 2.14], [6.002, 8.348, 4.222], [2.198, 0.122, 10.85], [1.729, 2.322, 3.268], [6.478, 2.115, 4.874], [4.599, 0.069, 10.464], [4.5, 3.669, 5.265], [8.586, 9.787, 3.481], [6.288, 10.987, 3.854], [1.033, 2.885, 7.595], [5.041, 10.624, 8.16], [4.207, 0.795, 5.093], [1.87, 10.693, 6.144], [5.121, 5.785, 8.344], [6.556, 4.617, 2.705], [2.911, 8.156, 0.892], [6.945, 4.714, 5.481], [10.11, 2.867, 2.965], [8.947, 4.797, 0.702], [6.768, 1.254, 9.318], [10.866, 4.49, 9.746], [6.118, 3.064, 7.349], [5.033, 3.52, 0.51], [2.766, 1.252, 8.463], [4.502, 6.236, 4.603], [8.802, 7.406, 5.331], [7.056, 6.451, 10.459], [7.588, 9.882, 6.334], [0.156, 1.012, 1.586], [8.572, 2.992, 9.568], [11.063, 9.96, 9.711], [2.85, 10.89, 2.28], [3.606, 4.5, 2.849], [0.811, 4.1, 1.055], [5.129, 6.873, 2.202], [0.378, 5.9, 6.872], [6.958, 9.908, 10.063], [4.265, 5.885, 0.108], [9.089, 5.132, 3.75], [0.464, 1.714, 9.936], [9.075, 9.157, 0.407], [3.516, 8.558, 3.571], [10.336, 9.777, 5.745], [10.609, 6.979, 0.811], [9.006, 1.256, 7.688]], "Si": [[4.138, 7.003, 8.134], [9.734, 3.735, 4.28], [7.852, 6.728, 9.03], [5.332, 1.269, 4.034], [0.828, 5.499, 5.302], [8.16, 10.394, 11.087], [0.873, 9.557, 5.616], [8.414, 1.453, 9.152], [3.718, 4.831, 4.451], [1.639, 2.418, 9.019], [5.91, 10.995, 9.471], [6.044, 3.403, 5.817], [1.182, 7.091, 7.709], [0.236, 1.731, 3.042], [4.715, 7.527, 3.636]], "Te": [[8.829, 8.534, 6.828], [7.329, 5.864, 3.977], [6.95, 9.642, 2.636], [10.307, 3.479, 0.194], [4.654, 7.75, 0.263], [3.13, 10.635, 9.233]], "Ti": [[5.036, 4.816, 1.683], [2.196, 9.358, 2.381], [10.692, 8.385, 10.583], [0.386, 0.051, 11.049], [8.72, 6.557, 0.531]]}}, "structure_relaxed_by_dft": {"cubic_cell_side_angstrom": 11.136, "positions_angstrom": {"La": [[6.135, 3.968, 9.344], [3.019, 2.158, 1.399], [2.141, 1.815, 5.688], [9.836, 3.797, 7.654], [5.038, 9.823, 5.94], [1.741, 5.55, 10.6], [8.878, 0.591, 5.353], [10.344, 8.105, 3.096]], "O": [[0.54, 6.561, 4.096], [0.591, 7.311, 9.119], [8.957, 2.958, 5.467], [9.023, 0.383, 10.274], [4.878, 1.894, 2.628], [2.642, 6.362, 8.074], [0.626, 9.612, 1.509], [8.039, 5.223, 8.306], [2.534, 3.502, 9.877], [1.269, 8.347, 6.7], [1.075, 9.327, 4.149], [11.086, 4.132, 5.141], [2.331, 4.919, 5.207], [3.932, 8.03, 9.59], [11.11, 0.988, 4.498], [7.513, 11.011, 1.258], [9.161, 7.218, 9.656], [7.282, 7.741, 7.888], [4.333, 8.02, 6.98], [8.274, 7.117, 2.11], [6.094, 8.392, 4.275], [2.276, 0.106, 11.057], [1.725, 2.468, 3.383], [6.52, 2.157, 4.792], [4.632, 0.032, 10.501], [4.503, 3.693, 5.206], [8.657, 9.849, 3.465], [6.32, 11.03, 3.814], [1.003, 2.822, 7.651], [4.961, 10.633, 8.178], [4.272, 0.831, 5.089], [1.922, 10.774, 6.265], [5.188, 5.879, 8.538], [6.585, 4.73, 2.621], [2.997, 8.476, 1.018], [6.93, 4.758, 5.405], [10.125, 2.857, 3.02], [9.141, 4.801, 0.724], [6.764, 1.201, 9.241], [10.88, 4.42, 9.773], [6.061, 3.068, 7.278], [4.99, 3.648, 0.463], [2.774, 1.245, 8.618], [4.509, 6.275, 4.596], [8.882, 7.505, 5.327], [7.081, 6.365, 10.509], [7.612, 9.932, 6.374], [0.253, 1.132, 1.653], [8.565, 2.949, 9.609], [0.157, 9.889, 9.966], [2.829, 11.108, 2.562], [3.633, 4.551, 2.806], [0.865, 4.009, 0.99], [5.14, 7.008, 2.225], [0.419, 5.925, 6.791], [6.949, 9.897, 10.029], [4.101, 6.049, 0.216], [9.093, 5.122, 3.76], [0.505, 1.755, 10.112], [9.111, 9.127, 0.27], [3.626, 8.699, 3.759], [10.408, 9.893, 5.928], [10.708, 7.084, 0.618], [9.053, 1.291, 7.682]], "Si": [[4.163, 7.051, 8.223], [9.731, 3.741, 4.315], [7.734, 6.639, 8.992], [5.371, 1.28, 3.984], [0.817, 5.507, 5.223], [8.168, 10.367, 11.046], [0.891, 9.652, 5.753], [8.418, 1.418, 9.143], [3.727, 4.87, 4.413], [1.623, 2.413, 9.097], [5.896, 10.992, 9.447], [6.059, 3.427, 5.741], [1.233, 7.069, 7.647], [0.266, 1.801, 3.133], [4.782, 7.604, 3.7]], "Te": [[8.827, 8.567, 6.857], [7.38, 5.909, 3.922], [7.014, 9.679, 2.651], [10.419, 3.34, 0.151], [4.618, 7.877, 0.298], [3.093, 10.674, 9.369]], "Ti": [[5.029, 4.94, 1.628], [2.285, 9.528, 2.619], [10.568, 8.241, 10.345], [0.51, 10.981, 0.274], [8.746, 6.481, 0.483]]}}, "run_times": ["melt and quench on the learned potential PET-MAD-S 1.6 (with VASP's single points, to correct its pressure), 6 runs (98 atoms): 8,978 to 9,995 s each on 4 vCPUs (AMD EPYC).", "r²SCAN+rVV10 relaxation in VASP, 6 runs (98 atoms): 744 to 1,691 s each on 16 vCPUs (AMD EPYC).", "r²SCAN response to a field in VASP, 4 runs (98 atoms): 2,361 to 3,406 s each on 16 vCPUs (AMD EPYC).", "r²SCAN+rVV10 force constants in VASP, 4 runs (98 atoms): 633 to 2,022 s each on 16 vCPUs (AMD EPYC, Intel Xeon).", "r²SCAN+rVV10 elastic constants in VASP, 6 runs (98 atoms): 892 to 2,803 s each on 16 vCPUs (AMD EPYC, Intel Xeon).", "HSE06 levels in VASP, 4 runs (98 atoms): 284 to 369 s each on 16 vCPUs (AMD EPYC).", "r²SCAN optical spectrum in VASP, 4 runs (98 atoms): 971 to 1,442 s each on 16 vCPUs (AMD EPYC).", "r²SCAN response to a field in VASP (again, by damped steps, as the Born charges had missed their sum rule), 2 runs (98 atoms): 1,298 to 2,400 s each on 16 vCPUs (AMD EPYC, Intel Xeon)."]}